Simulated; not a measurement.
{"property": "adsorption energy", "adsorbate": "SiMe3Cl", "adsorbate_name": "chlorotrimethylsilane", "adsorbate_formula": "C3H9ClSi", "surface": "bare tetragonal SrTiO₃(001), TiO₂-ended", "series": ["Adsorption of SiMe3Cl on bare TiO₂ and SrTiO₃, changing the form and face"], "definition": "The energy of the slab with one adsorbate, less those of the relaxed clean slab and the free adsorbate, so that a negative one means binding. It has no zero-point, thermal or spin–orbit term.", "method": "Plane-wave PAW DFT, with a dipole correction and Gaussian smearing of 0.01 eV, extrapolated to none. r²SCAN+rVV10 relaxed the slabs at a cutoff of 570 eV with a shifted 2×2 mesh. rev-vdW-DF2, RPBE-D3, HSE06-D3 and ωB97M-V are self-consistent single points on those structures, at 510 eV (570 for ωB97M-V). D3 is the dftd3 library's, with zero damping for RPBE and Becke–Johnson damping for HSE06. The free adsorbate is in a box, at Γ, relaxed from a conformer that the learned potential OrbMol chose. The DFT code's cutoffs are the middle of a smooth edge, and its single points have its search for lower electronic states. The slab's runs have no spin, and that with the adsorbate was tested for a magnetic state.", "slab": "The slab was cut from the bulk crystal, with 5 planes, of which the lowest 2 are held. Its back is bare and relaxed. Its cell has 24 Ti, 64 O and 16 Sr, and one adsorbate on one side, which is 0.83 per nm².", "search": "The learned potential PET-MAD with D3 and another learned potential proposed poses from 240 starts and 48 further moves. DFT took a few steps in 13 trials, and went on to relax 7. The search was for the whole molecule, and didn't look for its reactions, whose products may lie much lower. Starts were put in contact, so a barrier may lie between the gas and a structure here.", "known_errors": "Against 25 measured energies of small molecules on bare MgO, TiO₂ and ZnO, r²SCAN+rVV10 passed our check. It missed them by 0.12 eV on average (20% of their mean), always binding too strongly, and changes between like cases by 0.08 eV (23%). The other methods' errors in the energies were 9% in rev-vdW-DF2, 17% in RPBE-D3, 24% in HSE06-D3 and 19% in ωB97M-V. None of those adsorbates had Cl or Si, so this case counts as unchecked. In 76 adsorptions of molecules on silicon and, less often, its oxide and nitride, mostly weak ones, the mean differences from our values corrected to CCSD(T) were 8% (0.05 eV) for r²SCAN+rVV10, 10% for rev-vdW-DF2, 12% for ωB97M-V, 15% for RPBE-D3 and 17% for HSE06-D3. In 70 random cases, two searches that were at least as thorough as this one differed by over 0.05 eV in five (by up to 1.2 eV, or about 50%), and in a sixth only one of them found a minimum with the molecule whole. So a lower structure is missed in a few per cent or more. In 25 cases, 1.3 to 2 times the area moved the energy by 0.02 eV on average (1%), and 0.19 at most. In 27 cases on nine crystalline faces, a slab half as thick again moved it by 0.01 eV on average (1%) and 0.08 at most, but on rutile TiO₂(110) the thickness moved it by up to 0.3 eV (12%).", "notes": ["This slab is the plain cut of the crystal's low-temperature form, and leaves out any reconstruction of the real face."], "adsorption_energy_eV": {"r²SCAN+rVV10": -0.81, "rev-vdW-DF2": -0.65, "RPBE-D3": -0.74, "HSE06-D3": -1.01, "ωB97M-V": -0.86}, "agreement": "The 5 functionals agree on the sign. They span 0.36 eV, or 44% of r²SCAN+rVV10's value.", "lower_product_from_another_start": {"about": "So in r²SCAN+rVV10 the whole adsorbate is at best metastable. The barrier to this wasn't calculated and may be high, and other products may lie lower.", "binding": "It is split into C3H9Si (bonded to the surface's O and Ti) and Cl (bonded to the surface's Ti). Within the adsorbate 1 Si–Cl bond opened.", "energy_from_the_same_zero_eV": {"r²SCAN+rVV10": -2.08, "rev-vdW-DF2": -1.79, "RPBE-D3": -1.9, "HSE06-D3": -2.39, "ωB97M-V": -2.18}}, "log10_of_the_desorption_rate_per_s": {"about": "Only an estimate, which takes the binding energy for the barrier. Its prefactor of 1e16 per second is assumed, and could be off by two or three powers of ten. Each 0.1 eV of error in the energy is about another, and r²SCAN+rVV10 mostly binds too strongly, so the true rate is probably higher, and may lie outside the range. A reaction may come first.", "150 °C": {"r²SCAN+rVV10": 6, "range_over_the_functionals": [4, 8]}, "300 °C": {"r²SCAN+rVV10": 9, "range_over_the_functionals": [7, 10]}}, "in_r²SCAN+rVV10": {"geometry": {"about": "A bond here is a distance within 0.4 Å of the sum of two covalent radii, or 0.3 Å with H.", "binding": "Its Cl is bonded to 1 Ti of the surface.", "bonds_to_the_surface": {"adsorbate Cl (which had bonds to 1 Si) to surface Ti (which had bonds to 5 O)": {"ang": [2.7], "bond_index_ICOBI": [0.22]}}, "height_of_its_lowest_Cl_over_the_outermost_O_and_Ti_ang": 2.69, "its_most_changed_bonds_free_and_adsorbed_ang": {"Si–Cl": [[2.081, 2.123]], "Si–C": [[1.859, 1.845], [1.859, 1.867], [1.859, 1.858]]}, "largest_move_in_the_slab_but_for_H_ang": {"Ti": 0.06}, "shortest_distance_to_its_periodic_images_ang": 6.34}, "parts_of_the_energy_eV": {"straining_the_slab": 0.06, "straining_the_adsorbate": 0.1, "between_its_periodic_images_without_the_slab": -0.01, "joining_the_two_in_those_shapes": -0.96}, "rVV10's_term_within_the_whole_eV": -0.38, "bader_charges_e": {"net_on_the_adsorbate's_atoms": 0.03, "at_its_closest_bonds_before_and_after": {"adsorbate Cl (which had bonds to 1 Si)": [-0.81, -0.78], "surface Ti (which had bonds to 5 O)": [2.29, 2.3]}}, "dipole_of_the_free_adsorbate_debye": 2.26, "shift_of_the_vacuum_level_on_adsorption_eV": -0.64, "other_relaxed_structures": [{"binding": "Its C is near enough to the surface's Ti for a long or partial bond.", "closest_bonds": ["adsorbate C (which had bonds to 3 H and 1 Si) to surface Ti (which had bonds to 5 O), 2.85 Å"], "energy_from_the_same_zero_eV": -0.62}], "structure": {"about": "In Å, from the slab's nearest atom, with z along the outward normal.", "cell_ang": [[11.005, 0.0, 0.0], [0.0, 11.005, 0.0], [0.0, 0.0, 29.0]], "adsorbate": ["Si 2.39 -2.17 3.51", "C 2.01 -3.88 2.89", "H 0.98 -3.91 2.51", "H 2.71 -4.18 2.10", "H 2.08 -4.64 3.67", "C 1.12 -0.93 2.99", "H 1.40 0.08 3.30", "H 1.00 -0.95 1.91", "H 0.16 -1.17 3.45", "C 2.70 -2.17 5.34", "H 2.96 -1.17 5.70", "H 1.80 -2.49 5.87", "H 3.51 -2.85 5.61", "Cl 4.24 -1.53 2.69"], "nearest_atoms_of_the_slab": ["O 0.00 0.00 0.00", "O 2.76 -5.50 0.02", "O 2.73 -2.73 0.02", "Ti 1.23 -4.14 -0.04", "Ti 3.98 -1.38 0.01", "O 2.74 0.01 0.03", "O -0.01 -2.76 0.08", "Ti 1.24 1.38 -0.06", "O 0.00 -5.51 0.04", "Ti -1.52 -1.39 -0.06", "O 5.49 -2.78 -0.01", "O 5.51 0.00 0.01", "Ti 4.00 -6.89 -0.06", "O 5.50 -5.51 0.04", "Sr 1.30 -1.40 -1.80"]}}, "orbital_levels_from_the_vacuum_eV": {"about": "A thin slab's edges differ from a thick crystal's, and may be those of either face. An empty level within 1.2 eV of the vacuum is left out.", "r²SCAN+rVV10": {"clean_slab_over_the_whole_zone": {"highest_filled": -5.5, "lowest_empty": -3.78}, "free_adsorbate": {"highest_filled": -7.3}, "clean_slab_on_the_mesh": {"highest_filled": -5.65, "lowest_empty": -3.76}, "with_the_adsorbate_on_the_mesh": {"highest_filled": -5.02, "lowest_empty": -3.13, "shares_of_those_on_the_adsorbate": [0.0, 0.0]}}, "HSE06": {"clean_slab_over_the_whole_zone": {"highest_filled": -6.16, "lowest_empty": -3.3}, "free_adsorbate": {"highest_filled": -7.95}, "clean_slab_on_the_mesh": {"highest_filled": -6.31, "lowest_empty": -3.28}, "with_the_adsorbate_on_the_mesh": {"highest_filled": -5.69, "lowest_empty": -2.65, "shares_of_those_on_the_adsorbate": [0.0, 0.0]}}}, "runs_below": "They are those on the slab with its adsorbate, and any that ran out of memory. The references' had like inputs, and are left out with their warnings. The first steps were stopped after six on purpose, which the DFT code can call a failure.", "run_times": ["relaxations with a learned potential, and not DFT (118 atoms): 16 s on one shared H100.", "search for poses with the learned potential PET-MAD-S 1.6.0 and D3 (118 atoms): 1,454 s on 16 vCPUs (Intel Xeon).", "r²SCAN+rVV10 first steps from several poses in the DFT code, 4 runs (118 atoms): 913 to 1,746 s each on 8 vCPUs (Intel Xeon).", "r²SCAN+rVV10 relaxation, 7 runs (118 atoms): 462 to 1,098 s each on 8 vCPUs (AMD EPYC, Intel Xeon).", "r²SCAN+rVV10 single point, 4 runs (118 atoms): 398 to 865 s each on 16 vCPUs (AMD EPYC, Intel Xeon).", "rev-vdW-DF2 and RPBE single points, 2 runs (118 atoms): 145 to 150 s each on 8 vCPUs (Intel Xeon).", "HSE06 single point, 2 runs (118 atoms): 730 to 994 s each on 16 vCPUs (AMD EPYC).", "ωB97M-V single point, 2 runs (118 atoms): 2,503 to 3,223 s each on 16 vCPUs (AMD EPYC).", "run in the DFT code that needed more memory, 2 runs: 543 to 764 s each on 8 vCPUs (AMD EPYC)."]}